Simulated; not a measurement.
{"material": "bilayer CaHCl", "family": "bilayers of layered halides, oxides and other crystals", "design": {"layer": "CaHCl"}, "joint": "bilayer CaHCl", "method": "Two layers in vacuum, at 0 K, with their atoms and lattice relaxed in r²SCAN+rVV10 (PAW, 500 eV, and 700 eV for the lattice). They are also pressed up to 1.2 Å closer and relaxed again, and the lower minimum is kept. Stiffnesses are those between the layers' centres of mass, with each plane of atoms free to move as a whole, and that for shear is the mean of two directions. The parted layers keep the joint's lattice. Where a crystal has two unlike gaps that alternate, only one is calculated. Band gaps are found on a k-mesh, where any spin–orbit shift is r²SCAN's, and any shift to HSE06 is interpolated from a mesh that may be coarser. Energies and forces have no spin–orbit coupling or dipole correction. No other stacking, magnetic order or charge-density wave is sought.", "check_against_measurements": {"summary": "The gap was compared with those of 43 bulk crystals (Crystallography Open Database), 36 of them with halogens outermost. On the 40 that gave a value it was 0.02 Å too wide on average, and 0.11 Å off in a change between two of them, against 1.0 Å for predicting none. Only three had gaps under 2 Å, which came out about 0.16 Å too narrow, and without them the error is 0.09 Å against 0.46. All but one had at most 8 atoms in a layer's cell, as only half of the list does. The comparison leaves out hydroxides, which are unchecked, and five layers with pnictogens outermost that had been compared earlier, one of which was 1.1 Å wider than its bulk crystal. The stiffnesses were compared with 13 crystals' each, nearly all from a bulk crystal's elastic constants or vibrations, which needn't be a bilayer's. A change in the shear stiffness was off by a factor of 2.3, against 2.7 for predicting none, and one in the normal stiffness by a factor of 2.6, which is no better than predicting none. Without that same pnictogen the factors are 1.5 and 1.9. The work of separation is unchecked.", "properties": {"gap between the layers": {"bar": "met", "least_change_taken_as_resolved": "0.35 Å"}}, "failed": {"normal stiffness": "an error in a change of 0.96 in the logarithm, against a bar of 0.25 and 0.88 for predicting no change"}}, "start": "The layers began as they lie in a crystal whose cell was measured, of space group 129 (the Crystallography Open Database's entry 9009165; Wyckoff, Crystal Structures, volume 1, 1963). Their gap began at 2.68 Å. Once relaxed, they were pressed 0.4 Å closer and relaxed again, which led to the same energy, within 0.002 J/m².", "spins": "The calculation has no spin polarisation.", "k_mesh": [15, 15], "values": {"normal_stiffness_GPa_per_nm": 66.2, "breathing_mode_per_cm": 44.1, "breathing_mode_share_of_rigid_motion": 0.95, "shear_stiffness_GPa_per_nm": 72.1, "shear_modes_per_cm": [45.3, 45.3], "gap_between_outermost_nuclei_angstrom": 2.167, "nearest_atoms": "Ca–Cl", "nearest_distance_angstrom": 3.27, "work_of_separation_J_per_m2": 0.403, "rigid_pull_angstrom_and_J_per_m2": [[-0.358, 0.1128], [-0.178, 0.0211], [0.002, 0.0], [0.182, 0.0133], [0.362, 0.0429], [0.542, 0.0795], [0.722, 0.118], [0.902, 0.1555], [1.082, 0.1906]], "one_layer_as_it_lies_in_the_joint": {"method": "HSE06 plus r²SCAN's spin–orbit shift", "band_gap_eV": 5.14}, "bilayer": {"method": "HSE06 plus r²SCAN's spin–orbit shift", "band_gap_eV": 5.04}}, "structure_before_relaxing": {"lattice_angstrom": [[3.851, 0.0, 0.0], [0.0, 3.851, 0.0], [0.0, 0.0, 25.92]], "symbols": ["Ca", "H", "H", "Cl", "Ca", "Cl", "Ca", "H", "H", "Cl", "Ca", "Cl"], "positions_angstrom": [[1.926, 0.0, 10.531], [0.0, 0.0, 9.53], [1.926, 1.926, 9.53], [0.0, 1.926, 11.622], [0.0, 1.926, 8.528], [1.926, 0.0, 7.437], [1.926, 0.0, 17.392], [0.0, 0.0, 16.391], [1.926, 1.926, 16.391], [0.0, 1.926, 18.483], [0.0, 1.926, 15.389], [1.926, 0.0, 14.298]], "layer": [0, 0, 0, 0, 0, 0, 1, 1, 1, 1, 1, 1]}, "structure": {"lattice_angstrom": [[3.7225, 0.0, 0.0], [0.0, 3.7225, 0.0], [0.0, 0.0, 27.0]], "symbols": ["Ca", "H", "H", "Cl", "Ca", "Cl", "Ca", "H", "H", "Cl", "Ca", "Cl"], "positions_angstrom": [[1.861, 0.0, 11.314], [0.0, 0.0, 9.98], [1.861, 1.861, 9.98], [0.0, 1.861, 12.415], [0.0, 1.861, 8.653], [1.861, 0.0, 7.474], [1.861, 0.0, 18.345], [0.0, 0.0, 17.018], [1.861, 1.861, 17.018], [0.0, 1.861, 19.524], [0.0, 1.861, 15.684], [1.861, 0.0, 14.583]], "layer": [0, 0, 0, 0, 0, 0, 1, 1, 1, 1, 1, 1]}, "run_times": ["r²SCAN+rVV10 relaxation of the lattice in the DFT code, 2 runs (12 atoms): 95 to 100 s each on 16 vCPUs (AMD EPYC).", "r²SCAN+rVV10 relaxation (12 atoms): 16 s on 16 vCPUs (AMD EPYC).", "r²SCAN+rVV10 relaxation, 2 runs (6 atoms): 47 to 49 s each on 4 vCPUs (AMD EPYC).", "r²SCAN+rVV10 single points, 7 runs (12 atoms): 13 to 172 s each on 16 vCPUs (AMD EPYC).", "r²SCAN+rVV10 band edges, 4 runs (6 to 12 atoms): 5 to 6 s each on 16 vCPUs (AMD EPYC).", "r²SCAN spin–orbit band edges, 2 runs (6 to 12 atoms): 24 to 35 s each on 16 vCPUs (AMD EPYC).", "HSE06 band edges, 2 runs (6 to 12 atoms): 15 to 22 s each on 16 vCPUs (AMD EPYC)."]}